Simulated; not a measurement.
{"formula": "Y2RuAu", "space_group": "P4/mmm", "property": "vacancy", "of": {"defect": "Au vacancy", "charge": 0}, "method": {"name": "r²SCAN supercell, relaxed in a fixed cell", "program": "dft", "known_error": "In 25 pure metals the vacancy's energy was 0.3 eV from the measured one on average and up to 1.1 eV off; no alloy or metallic compound was checked, and of magnetic compounds only two oxides, whose O vacancies were 0.3 and 0.9 eV too high."}, "notes": ["It is in a supercell of 48 atoms that repeats every 10.5 Å.", "In the compound the chemical potential of Au is at most its element's, and wherever it is lower, the vacancy costs less by as much.", "The values leave out spin–orbit coupling."], "values": {"formation_energy_with_its_atom_put_in_its_element_eV": 1.69, "the_same_with_no_atom_moved_eV": 1.71, "element_as": "fcc Au (space group Fm-3m)", "change_of_net_moment_muB": 0.0}, "structure": {"cell": {"a": 3.452, "c": 7.148}, "sites": [["Y", "2g", 0, 0, 0.2324], ["Ru", "1c", 0.5, 0.5, 0], ["Au", "1d", 0.5, 0.5, 0.5]], "relaxed_in": "r²SCAN", "starting_structure": "a calculated one from the Alexandria database"}, "ground_state": {"method": "r²SCAN", "program": "dft", "energy_above_hull_meV_per_atom": 0, "magnetic_order": "none"}, "notes_on_the_results": {"notes": ["Relaxing moves the nearest atoms: 8 Y by 0.02 Å inwards; 4 Au by 0.01 Å inwards; 2 Ru by 0.01 Å outwards.", "A learned potential (PET-OMat) gave DFT its first guess, and found no other low minimum by pushing the atoms around this vacancy."]}, "run_times": {"this_property": ["The learned potential PET-OMat, relaxations of a supercell with a vacancy (47 atoms, 1 defect position): 20 s on 16 vCPUs (AMD EPYC).", "r²SCAN relaxation in a fixed cell, 2 runs (3×3×3 k-mesh, 4 steps): 34 s (47 atoms) and 63 s (48 atoms) on 16 vCPUs.", "r²SCAN single point, 5 runs: from 31 s (47 atoms, 3×3×3 k-mesh) to 6.0 min (47 atoms, 180 k-points) on 16 vCPUs, summing to 11 min.", "r²SCAN single point (4 atoms, 324 k-points): 15 s on 4 vCPUs (Intel Xeon).", "Together these used 3.5 vCPU-hours.", "Its runs, timed or not, include those on the perfect crystal, but not any shared ones behind its element's energy."]}}